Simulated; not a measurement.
{"step": "Zn(acac)* → Zn* + acac*", "abbreviations": {"acac": "acetylacetonate, C5H7O2"}, "face": "Ni(111)", "about": "Part of a network of reactions for the thermal atomic layer deposition of Ni on itself. The slab was cut from the crystal at rev-vdW-DF2's lattice (a = 3.497 Å), and is 6.1 Å thick, with its lowest 50% of atoms held. It's a magnet in rev-vdW-DF2, with up to 0.7 μB on an atom, and the learned potentials that proposed its structures take no spin. In rev-vdW-DF2's tests of this slab with Cl, CO and an adatom, a finer k-mesh than the energies' moved an energy of adsorption by up to 0.01 eV (0.8%), a wider cell (where the site was the same) by 0.007 eV (0.4%), and more held layers by 0.01 eV (0.6%), where the percentages are of those energies' mean size. r²SCAN+rVV10 makes the clean slab a stronger magnet than rev-vdW-DF2 does (0.81 μB an atom against 0.65), and can stand apart on it: counted from CH₄ and H₂, it puts a C atom 0.48 eV higher, against at most 0.13 on the pure metals without spin.", "method": "Plane-wave PAW DFT in our DFT code. rev-vdW-DF2 made the structures and vibrations, from starts that learned potentials proposed, and r²SCAN+rVV10, optB88-vdW and RPBE are single points on those structures. optB88-vdW is close kin to rev-vdW-DF2, so their agreement shows little, and RPBE has no dispersion, so it binds large fragments too weakly. A star marks what is adsorbed. Each fragment is alone in its cell on a clean face, where a film that grows is crowded and rough. Energies are electronic, with no zero-point energy unless they say so. The slab is Ni64, with its lowest 32 atoms held, in a cell of 0.85 nm² by 22.5 Å, with a dipole correction. Its k-mesh is 2×2 shifted for structures and 3×3 shifted for energies, which are extrapolated from a Gaussian smearing of 0.2 eV. Each energy had a search for lower electronic states. rev-vdW-DF2's also tested for a magnet, and the other methods have spin only where it found one. Wavenumbers are with the slab held still, so by the reduced mass the stretch of a bond to one of its atoms is too low, by up to about half where that atom is much the lighter. Reactants and products are each at their lowest found, and apart, from runs that aren't among those timed here. Atoms count as bonded within 1.22 times the sum of their covalent radii plus 0.1 Å, and hollows of different stacking aren't told apart.", "search": "The learned potential PET-MAD began 32 scans, and refined the lowest, which it also tried at 24 other places. Another learned potential climbed from 32 copies of the lowest tops. DFT tried 2 of the lowest paths, and a lower one may exist. Moves between sites and conformers are taken to be faster than the step. One calculator jumped between all these structures, which is the likely cause of any warning on its trajectory's energy.", "known_errors": ["Against 15 barriers of small molecules on Ru, Rh, Ir and NiAl, derived from measurements (three are those of functionals that match molecular beams, one of them RPBE), the mean absolute error was 0.41 eV (46% of the mean size) in rev-vdW-DF2, 0.50 (55%) in r²SCAN+rVV10, 0.35 (39%) in optB88-vdW and 0.16 (18%) in RPBE. On average rev-vdW-DF2 put the 7 from the gas 0.56 eV (77%) too low, the 5 splittings on the surface 0.29 eV (31%) too low and the 3 recombinations 0.28 eV (22%) too high. In rev-vdW-DF2, 29 differences between them of over 0.2 eV (0.87 on average) were 58% off, and 86% had the right sign. So rev-vdW-DF2 missed our pass mark (0.2 eV and 25%, with differences under 50% off and 85% right in sign). RPBE met it. Trends between faces are barely tested. No measured case had a halogen, a precursor or a large ligand, or was on Mo or a silicide.", "In all 26 whole reactions that were checked against tabulated enthalpies (of metal halides, carbonyls and RuO₄), all four methods put the way from the gaseous precursor to the film too far uphill, by a mean 1.6 to 1.9 eV a molecule (47% to 57% of the mean size). Their spread doesn't show this error, and how it's shared among the steps is unknown.", "A random 162 steps were searched again on PET-MAD alone, about three times as hard and from another seed. In rev-vdW-DF2 its top was over 0.1 eV lower (about 14% of a typical barrier) in 24, and that much higher in 11. Only 10 of the lower ones were converged saddles that lead to the products, and those were at most 0.5 eV lower.", "As a test of the program alone, VASP made r²SCAN+rVV10 single points on the same structures for 1099 steps of smaller fragments without spin. Its barriers differed from our DFT code's by a mean 0.004 eV (0.6% of their mean size), and by at most 0.03."], "outcome": "The top is a saddle that was converged on DFT's forces, with a negative curvature along its mode. DFT relaxations from its two sides gave the structures before and after it. Those could stop at 0.05 eV/Å, so either may be a shelf and no true minimum.", "top_above_the_reactants_eV": {"rev-vdW-DF2": 0.42, "r²SCAN+rVV10": 0.36, "optB88-vdW": 0.52, "RPBE": 1.48, "range": "1.12 eV, 161% of their mean size (0.16 eV without RPBE)"}, "reaction_energy_eV": {"rev-vdW-DF2": 0.05, "r²SCAN+rVV10": -0.04, "optB88-vdW": 0.18, "RPBE": 1.12, "range": "1.16 eV, 334% of their mean size (0.22 eV without RPBE)", "signs": "differ"}, "rates": {"about": "By transition-state theory, at kT/h over the highest in free energy of the top and the two sides, with no tunnelling, diffusion or count of equivalent paths. Where two fragments meet, a constant is per site, and is to be multiplied by both coverages. The adsorbate's atoms vibrate harmonically on a rigid slab, with imaginary modes and those under 50 cm⁻¹ raised to that, which understates the entropy of what is loosely bound.", "°C": [200, 300, 400], "forward": {"rev-vdW-DF2_zero_point_change_to_the_top_eV": -0.08, "rev-vdW-DF2_prefactor_over_the_top_at_300_°C_per_s": "2.3e+11", "log10_rate_constant_per_s": {"rev-vdW-DF2": [7.7, 8.4, 8.8], "r²SCAN+rVV10": [8.4, 8.9, 9.3], "optB88-vdW": [6.6, 7.5, 8.0], "RPBE": [-3.6, -1.0, 0.9], "range": [12.0, 9.9, 8.4], "range_without_RPBE": [1.8, 1.4, 1.3]}}, "backward": {"rev-vdW-DF2_zero_point_change_to_the_top_eV": -0.03, "rev-vdW-DF2_prefactor_over_the_top_at_300_°C_per_s": "8.7e+12", "log10_rate_constant_per_s": {"rev-vdW-DF2": [9.3, 10.0, 10.4], "r²SCAN+rVV10": [9.0, 9.7, 10.2], "optB88-vdW": [9.5, 10.2, 10.6], "RPBE": [9.4, 10.0, 10.5], "range": [0.5, 0.5, 0.4], "range_without_RPBE": [0.5, 0.5, 0.4]}}}, "in_rev-vdW-DF2": {"apart": {"Zn(acac)*": "Zn to 3 Ni; O to 1 Ni", "Zn*": "Zn to 3 Ni", "acac*": "C to 1 Ni (×2); O to 2 Ni (×2); C to 2 Ni"}, "along_the_path": {"before": {"eV_against_the_top_on_the_structures_mesh": -0.23, "parting_Zn1–O7_Å": 1.97, "bonded": "Zn to 3 Ni; C to 1 Ni (×2); O to 2 Ni"}, "top": {"eV_against_the_top_on_the_structures_mesh": 0.0, "parting_Zn1–O7_Å": 2.07, "bonded": "Zn to 3 Ni; C to 1 Ni (×2); C to 2 Ni; O to 2 Ni"}, "after": {"eV_against_the_top_on_the_structures_mesh": -0.22, "parting_Zn1–O7_Å": 3.24, "bonded": "Zn to 3 Ni; C to 1 Ni (×2); O to 2 Ni (×2); C to 2 Ni"}}, "at_the_top": {"bonds_to_the_slab_Å": {"Zn1–Ni(s)": [2.35, 2.47, 2.49], "C6–Ni(s)": [2.1], "C8–Ni(s)": [2.13, 2.33], "C10–Ni(s)": [2.0], "O15–Ni(s)": [2.0, 2.03]}, "own_bonds_Å": {"C2–C6": 1.51, "Zn1–O7": 2.07, "C6–O7": 1.32, "C6–C8": 1.46, "C8–C10": 1.46, "C10–C11": 1.51, "C10–O15": 1.35}, "bader_charge_e": -0.55, "bader_charges_e": {"Zn1": 0.43, "C2": 0.02, "C6": 0.61, "O7": -1.13, "C8": -0.14, "C10": 0.52, "C11": 0.02, "O15": -1.03}, "work_function_eV": {"clean": 5.33, "with_it": 4.09}, "d_band_centre_of_the_bonded_atoms_when_clean_eV": -1.46, "moment_of_the_cell_μB": {"clean": 41.45, "with_it": 40.25}, "largest_move_of_a_slab_atom_Å": 0.17, "wavenumbers_cm-1": "91i 53 73 89 113 140 159 168 180 208 225 237 264 310 366 375 442 471 538 608 813 831 891 944 976 983 990 1111 1174 1223 1252 1338 1341 1362 1403 1407 1415 1417 2904 2905 2964 2972 3012 3017 3022", "structure_Å": "Zn1 0.00 0.00 1.94; C2 3.36 1.79 2.95; H3 2.58 2.50 2.63; H4 3.20 1.57 4.02; H5 4.34 2.27 2.83; C6 3.25 0.50 2.17; O7 2.06 -0.07 2.14; C8 4.46 -0.29 1.97; H9 5.36 0.17 2.38; C10 4.51 -1.76 1.97; C11 5.46 -2.44 2.92; H12 6.42 -1.91 2.98; H13 4.99 -2.46 3.92; H14 5.64 -3.48 2.60; O15 3.41 -2.47 1.63; Ni(s) 1.38 0.64 -0.01; Ni(s) 0.06 -1.54 -0.02; Ni(s) -1.15 0.65 0.00; Ni(s) 3.84 0.65 0.16; Ni(s) 5.12 -1.48 0.08; Ni(s) 3.81 -3.67 0.09; Ni(s) 2.50 -1.57 0.05"}}, "run_times": ["a search for a fragment's poses with the learned potential PET-MAD (79 atoms): 931 s on 16 vCPUs (Intel Xeon).", "a search for a step's saddles with the learned potential PET-MAD (79 atoms): 1,670 s on 16 vCPUs (AMD EPYC).", "rev-vdW-DF2 search for a saddle and its ends in our DFT code, with the learned potential PET-MAD choosing the steps, 2 runs (79 atoms): 301 to 1,962 s each on 16 vCPUs (AMD EPYC).", "rev-vdW-DF2 relaxation of a slab in our DFT code (64 atoms): 78 s on 16 vCPUs (AMD EPYC).", "rev-vdW-DF2 single point on a slab in our DFT code, with a search for lower electronic states, 3 runs (64 to 79 atoms): 145 to 293 s each on 16 vCPUs (AMD EPYC, Intel Xeon).", "r²SCAN+rVV10 single point on a slab in our DFT code, with a search for lower electronic states, 2 runs (64 to 79 atoms): 539 to 550 s each on 16 vCPUs (AMD EPYC, Intel Xeon).", "optB88-vdW single point on a slab in our DFT code, with a search for lower electronic states, 2 runs (64 to 79 atoms): 158 to 626 s each on 16 vCPUs (AMD EPYC, Intel Xeon).", "RPBE single point on a slab in our DFT code, with a search for lower electronic states, 2 runs (64 to 79 atoms): 316 to 696 s each on 16 vCPUs (Intel Xeon).", "searches for saddles and their ends with a learned potential, and not DFT (79 atoms): 21 s on one shared H100.", "rev-vdW-DF2 force constants of an adsorbate by finite differences in our DFT code, 3 runs (79 atoms): 609 to 1,299 s each on 16 vCPUs (AMD EPYC, Intel Xeon)."]}